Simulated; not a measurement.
{"material": "amorphous SiO₂/largely crystalline HfO₂ with an oxide layer of 50% Ga and 50% Sn", "family": "dipole layers between amorphous silica and largely crystalline hafnia", "design": {"dopant": "Sn", "codopant": "Ga", "share": 50}, "added_cations_1e14_per_cm2": {"Ga": 3.63, "Sn": 3.63}, "method": "Learned potentials made this structure. NEP89 quenched the two films, and PET-MAD relaxed them, and then, with every mass set to 25 u, melted the middle of the stack at 5000 K, held it at 3200 K for 4.5 ps, cooled it to 1400 K in 9 ps and then to 100 K, and relaxed it. r²SCAN at 500 eV (PAW, Γ point, dipole correction) then relaxed it for up to 12 steps, towards 0.12 eV/Å. Atoms tagged 0 stayed where the potentials put them, and those tagged 2 moved as one body. The undoped stacks' and crystalline oxides' values were calculated beforehand in the DFT code, with the same PAW files. A threshold shift is the vacuum step of a blank, which is the same stack with a layer of HfO₂, less this stack's.", "check_against_measurements": "This method missed its check: for six elements, differences between mean shifts were 0.32 V off, where 0.25 was allowed and predicting no change gives 0.44. That supports a large change's direction, and not its size. The other quantities are unchecked. No measured shift was compared for Ga. No measured shift was compared for Sn.", "limits": "There is no silicon channel, gate metal or fixed charge, and the layer was put at the interface by hand. The potentials have no explicit long-range electrostatics. PET-MAD's energies favour large dipoles more than r²SCAN's do, so it probably exaggerates differences between layers. The slab's free faces can set its gap. The melt's height is fixed by an assumed volume for each oxide, which the added thickness mostly repeats.", "note": "This is one small glass. Its step scatters from glass to glass by 0.6 to 1.2 V, depending on the layer, so only the mean of many is a prediction. A state's shares are as the DFT code divides it among the atoms, and another division would give other shares.", "zero_of_the_shifts": "The blank only adds HfO₂ to HfO₂, which should shift nothing, yet its vacuum step lies 0.26 ± 0.05 V from that of the stack with no layer, for an unknown cause. So the zero of these shifts is unsure by about that much, and those from the blank were mostly more negative than the measured ones.", "threshold_shift_of_all_cells_V": {"mean": 0.035, "standard_error": 0.071, "cells": 122, "mean_from_the_stack_with_no_layer": 0.296}, "r2SCAN": {"vacuum_step_hafnia_less_silica_eV": -1.949, "slab_gap_eV": 3.361, "highest_filled_state_shares": {"O": 0.95, "Si": 0.03, "Hf": 0.01, "Ga": 0.01, "Sn": 0.0}, "lowest_empty_state_shares": {"O": 0.59, "Si": 0.01, "Hf": 0.05, "Ga": 0.06, "Sn": 0.29}, "threshold_shift_V": -0.05, "largest_force_left_eV_per_angstrom": 0.863, "dopants": {"Ga": {"effective_coordination_number": 4.07, "oxygen_bond_angstrom": 1.874, "share_of_its_oxygens_on_Si": 0.33, "share_of_its_oxygens_on_Hf": 0.6}, "Sn": {"effective_coordination_number": 4.62, "oxygen_bond_angstrom": 2.005, "share_of_its_oxygens_on_Si": 0.06, "share_of_its_oxygens_on_Hf": 0.71}}, "Si_O_Si_bridges": 45, "oxygens_on_one_Si": 6, "O_O_bonds": 0}, "HSE06_on_that_structure": {"vacuum_step_hafnia_less_silica_eV": -2.038, "slab_gap_eV": 4.508}, "structure_from_the_learned_potentials": {"cell_angstrom": [10.5, 10.5, 29.0], "elements": "O O O O Si O O Si O O O Si O O Si O O Si O O O O O O O O O O Si O Si O Si O O Si O Si O O O O Si O Si O O Si O O Si Si Si O O Si O O O O O Si Si O Si Si O Si Si Si O O O O O O O O O O O Hf Hf O Hf Hf O O O O O O O O O O O O O Hf O Hf O Hf O O O Hf O O O O Hf O O O O O Hf O Hf O Hf Hf Hf Hf Hf Hf Hf Hf O O O Hf Hf O O Hf O O O Hf O Hf Ga O O O O Ga O O Ga O Ga Sn O Sn Sn O O O O O O Sn", "tags": "1011110101001111001100110100100110001000100101010101011100000001010010011121111122212121112221212222221212111222111122121121111121221222222211121111111111111111111111", "positions_angstrom": [[1.216, 2.067, 9.733], [8.316, 8.392, 5.451], [7.298, 5.778, 14.516], [1.832, 0.672, 11.878], [1.552, 2.183, 11.312], [9.221, 4.748, 12.3], [6.318, 6.711, 5.273], [4.149, 3.45, 10.384], [1.421, 1.264, 5.526], [6.063, 0.581, 10.434], [6.534, 1.057, 5.952], [5.37, 5.598, 5.964], [3.667, 10.078, 9.962], [4.128, 4.847, 9.533], [8.766, 8.917, 11.579], [0.178, 2.664, 12.024], [9.181, 1.003, 5.593], [1.27, 0.757, 8.824], [7.676, 9.656, 12.48], [7.95, 2.433, 11.844], [0.269, 9.429, 5.727], [5.67, 9.144, 5.759], [8.851, 7.415, 12.229], [3.607, 7.415, 9.354], [2.613, 5.385, 7.568], [6.85, 5.652, 11.958], [7.86, 4.992, 8.129], [8.038, 2.604, 7.309], [6.335, 5.118, 13.424], [3.978, 0.631, 5.727], [2.709, 4.539, 6.183], [8.934, 6.129, 10.082], [3.694, 8.562, 10.576], [3.137, 3.019, 6.48], [5.168, 0.045, 8.025], [8.206, 8.943, 8.352], [1.019, 9.927, 9.666], [0.126, 0.5, 6.11], [1.202, 4.577, 5.591], [2.591, 0.856, 7.897], [2.817, 3.214, 11.366], [9.595, 8.329, 7.773], [6.825, 8.054, 6.034], [4.776, 5.528, 13.705], [2.78, 1.459, 6.396], [4.25, 2.173, 9.382], [8.992, 4.563, 5.789], [8.425, 6.003, 11.633], [10.44, 6.802, 5.799], [5.438, 3.311, 11.363], [10.389, 5.257, 6.272], [1.238, 9.761, 11.272], [3.793, 6.082, 8.408], [10.262, 9.495, 11.855], [9.383, 3.624, 9.913], [6.386, 2.452, 12.387], [3.939, 5.173, 5.296], [8.042, 10.459, 7.786], [7.034, 8.044, 7.663], [0.086, 0.824, 7.722], [4.993, 6.322, 7.365], [9.786, 8.22, 6.158], [7.77, 4.099, 6.779], [8.322, 8.93, 9.979], [9.235, 4.966, 8.998], [4.798, 0.638, 9.464], [6.305, 4.276, 6.121], [5.329, 0.082, 6.402], [9.282, 3.308, 11.519], [7.97, 1.132, 6.674], [10.423, 5.112, 7.906], [2.284, 8.527, 11.446], [8.226, 7.225, 16.453], [10.009, 3.646, 19.836], [5.814, 7.071, 23.673], [10.021, 7.144, 20.088], [7.323, 3.557, 19.948], [2.086, 7.009, 19.787], [4.659, 10.469, 20.013], [4.752, 1.767, 18.159], [8.576, 1.819, 21.911], [1.856, 8.816, 23.3], [4.442, 0.068, 22.2], [2.23, 1.84, 18.045], [9.69, 3.57, 22.2], [6.253, 5.356, 19.652], [5.854, 5.314, 21.717], [1.936, 0.079, 19.816], [9.979, 10.377, 20.01], [7.251, 7.216, 19.756], [8.255, 7.066, 23.726], [3.004, 0.067, 23.724], [3.327, 5.318, 21.912], [1.897, 4.44, 15.192], [0.563, 7.069, 23.672], [4.71, 3.526, 20.063], [5.814, 3.567, 23.675], [0.606, 8.816, 21.714], [3.004, 3.567, 23.727], [1.855, 5.317, 23.299], [8.255, 0.067, 23.724], [7.108, 8.816, 23.301], [4.77, 7.154, 20.066], [1.856, 1.815, 23.3], [4.96, 8.671, 17.913], [0.604, 5.318, 21.713], [2.477, 8.815, 18.029], [0.963, 8.766, 19.576], [4.809, 5.299, 18.268], [3.327, 1.818, 21.911], [8.578, 8.816, 21.91], [8.575, 5.318, 21.91], [8.783, 7.15, 18.393], [7.772, 5.328, 18.245], [2.023, 3.557, 19.846], [0.028, 6.489, 15.334], [8.255, 3.569, 23.727], [5.854, 1.809, 21.718], [3.596, 7.001, 18.384], [0.604, 1.808, 21.716], [3.505, 3.552, 18.372], [6.982, 2.507, 17.64], [7.107, 1.815, 23.302], [6.12, 8.916, 19.558], [5.603, 1.75, 16.26], [0.935, 5.308, 19.63], [3.411, 0.118, 18.381], [0.817, 1.831, 19.552], [4.441, 3.568, 22.204], [6.151, 1.992, 19.647], [3.004, 7.067, 23.725], [5.855, 8.815, 21.717], [3.672, 6.868, 16.242], [9.692, 0.068, 22.198], [7.107, 5.317, 23.302], [3.327, 8.817, 21.91], [0.564, 3.569, 23.669], [4.442, 7.069, 22.201], [5.814, 0.068, 23.673], [0.563, 0.068, 23.672], [2.09, 8.96, 15.094], [7.491, 9.057, 15.747], [9.646, 1.671, 18.199], [9.692, 7.068, 22.198], [5.994, 10.059, 11.96], [7.806, 9.122, 17.992], [9.469, 4.139, 16.287], [4.104, 0.247, 16.314], [5.769, 1.103, 13.044], [0.728, 5.066, 16.417], [10.391, 8.555, 17.807], [5.738, 8.601, 14.898], [8.708, 0.119, 18.681], [2.285, 5.181, 17.87], [8.747, 5.718, 15.5], [8.669, 3.527, 18.157], [9.337, 9.39, 15.107], [3.986, 8.819, 15.688], [3.719, 5.085, 15.268], [4.393, 3.498, 16.27], [6.434, 3.489, 13.69], [7.192, 0.269, 19.745], [10.359, 5.753, 18.001], [4.961, 8.558, 11.577], [6.977, 0.428, 16.01], [0.355, 8.419, 15.798]]}, "structure_after_r2SCAN": {"cell_angstrom": [10.5, 10.5, 29.0], "elements": "O O O O Si O O Si O O O Si O O Si O O Si O O O O O O O O O O Si O Si O Si O O Si O Si O O O O Si O Si O O Si O O Si Si Si O O Si O O O O O Si Si O Si Si O Si Si Si O O O O O O O O O O O Hf Hf O Hf Hf O O O O O O O O O O O O O Hf O Hf O Hf O O O Hf O O O O Hf O O O O O Hf O Hf O Hf Hf Hf Hf Hf Hf Hf Hf O O O Hf Hf O O Hf O O O Hf O Hf Ga O O O O Ga O O Ga O Ga Sn O Sn Sn O O O O O O Sn", "tags": "1011110101001111001100110100100110001000100101010101011100000001010010011121111122212121112221212222221212111222111122121121111121221222222211121111111111111111111111", "positions_angstrom": [[1.216, 2.082, 9.729], [8.316, 8.392, 5.451], [6.902, 6.346, 14.115], [1.835, 0.719, 11.841], [1.617, 2.238, 11.287], [9.279, 4.95, 12.267], [6.318, 6.711, 5.273], [4.203, 3.464, 10.288], [1.421, 1.264, 5.526], [5.985, 0.586, 10.552], [6.534, 1.057, 5.952], [5.37, 5.598, 5.964], [3.641, 10.085, 9.944], [4.131, 4.867, 9.498], [8.792, 9.042, 11.552], [0.309, 2.845, 12.037], [9.181, 1.003, 5.593], [1.27, 0.757, 8.824], [7.766, 9.889, 12.482], [8.077, 2.59, 11.95], [0.269, 9.429, 5.727], [5.67, 9.144, 5.759], [8.699, 7.52, 12.195], [3.59, 7.418, 9.328], [2.613, 5.385, 7.568], [6.924, 5.711, 11.534], [7.86, 4.992, 8.129], [8.038, 2.604, 7.309], [6.18, 5.5, 12.972], [3.978, 0.631, 5.727], [2.709, 4.539, 6.183], [9.112, 6.254, 9.973], [3.725, 8.554, 10.528], [3.137, 3.019, 6.48], [5.168, 0.045, 8.025], [8.206, 8.943, 8.352], [0.999, 9.934, 9.674], [0.126, 0.5, 6.11], [1.202, 4.577, 5.591], [2.591, 0.856, 7.897], [2.934, 3.196, 11.322], [9.595, 8.329, 7.773], [6.825, 8.054, 6.034], [4.606, 5.839, 12.845], [2.78, 1.459, 6.396], [4.282, 2.169, 9.32], [8.992, 4.563, 5.789], [8.485, 6.11, 11.448], [10.44, 6.802, 5.799], [5.594, 3.423, 11.115], [10.389, 5.257, 6.272], [1.302, 9.782, 11.261], [3.793, 6.082, 8.408], [10.332, 9.458, 11.89], [9.386, 3.685, 9.963], [6.478, 2.705, 12.251], [3.939, 5.173, 5.296], [8.042, 10.459, 7.786], [7.034, 8.044, 7.663], [0.086, 0.824, 7.722], [4.993, 6.322, 7.365], [9.786, 8.22, 6.158], [7.77, 4.099, 6.779], [8.32, 9.005, 9.993], [9.235, 4.966, 8.998], [4.798, 0.629, 9.469], [6.305, 4.276, 6.121], [5.329, 0.082, 6.402], [9.395, 3.463, 11.579], [7.97, 1.132, 6.674], [10.423, 5.112, 7.906], [2.328, 8.538, 11.427], [8.175, 8.288, 15.487], [10.124, 4.667, 18.866], [5.955, 8.085, 22.729], [10.145, 8.138, 19.14], [7.476, 4.565, 19.005], [2.208, 8.021, 18.886], [4.785, 11.425, 19.069], [4.848, 2.752, 17.262], [8.718, 2.833, 20.967], [1.998, 9.83, 22.356], [4.584, 1.082, 21.256], [2.3, 2.857, 17.137], [9.831, 4.583, 21.256], [6.403, 6.364, 18.721], [5.996, 6.328, 20.773], [2.037, 1.089, 18.909], [10.096, 11.412, 19.06], [7.389, 8.201, 18.867], [8.397, 8.079, 22.782], [3.145, 1.081, 22.78], [3.468, 6.332, 20.968], [1.812, 5.416, 14.304], [0.704, 8.083, 22.728], [4.859, 4.534, 19.151], [5.955, 4.581, 22.731], [0.747, 9.829, 20.771], [3.145, 4.581, 22.784], [1.997, 6.331, 22.356], [8.396, 1.08, 22.78], [7.25, 9.83, 22.357], [4.912, 8.158, 19.14], [1.998, 2.829, 22.356], [5.168, 9.531, 16.911], [0.746, 6.332, 20.77], [2.68, 9.817, 17.111], [1.108, 9.76, 18.648], [4.988, 6.285, 17.341], [3.468, 2.832, 20.967], [8.72, 9.83, 20.967], [8.717, 6.332, 20.966], [8.898, 8.157, 17.476], [7.908, 6.361, 17.302], [2.126, 4.54, 18.966], [-0.077, 7.548, 14.396], [8.396, 4.582, 22.783], [5.996, 2.823, 20.774], [3.729, 7.93, 17.502], [0.745, 2.822, 20.772], [3.626, 4.534, 17.501], [7.015, 3.597, 16.69], [7.248, 2.829, 22.358], [6.272, 9.904, 18.598], [5.689, 2.666, 15.28], [1.073, 6.297, 18.679], [3.492, 1.188, 17.498], [0.889, 2.838, 18.616], [4.582, 4.582, 21.26], [6.282, 3.006, 18.686], [3.145, 8.081, 22.781], [5.996, 9.829, 20.773], [3.749, 7.783, 15.346], [9.834, 1.082, 21.254], [7.248, 6.331, 22.358], [3.468, 9.831, 20.966], [0.705, 4.583, 22.726], [4.583, 8.083, 21.257], [5.955, 1.082, 22.729], [0.704, 1.081, 22.728], [2.151, 9.844, 14.252], [7.583, 10.088, 14.754], [9.723, 2.695, 17.251], [9.834, 8.082, 21.254], [5.881, 10.101, 12.112], [7.982, 10.053, 17.198], [9.398, 5.171, 15.308], [4.129, 1.222, 15.453], [5.844, 1.488, 13.068], [0.576, 6.078, 15.382], [10.549, 9.503, 16.898], [5.649, 9.552, 13.957], [8.815, 1.127, 17.716], [2.482, 6.191, 17.042], [8.575, 6.746, 14.573], [8.729, 4.531, 17.201], [9.44, 10.586, 14.404], [3.994, 9.772, 14.993], [3.632, 5.988, 14.514], [4.314, 4.401, 15.46], [6.352, 3.887, 13.483], [7.309, 1.292, 18.796], [10.503, 6.738, 17.032], [5.026, 8.548, 11.463], [7.05, 1.296, 15.516], [0.381, 9.452, 14.906]]}, "run_times": ["melt and quench of 2 cells with the learned potential PET-MAD, 64 runs (166 atoms): 2,485 to 5,979 s each on 4 vCPUs (AMD EPYC, Intel Xeon).", "r²SCAN relaxation, 128 runs (166 atoms): 150 to 1,558 s each on 16 vCPUs (AMD EPYC, Intel Xeon).", "HSE06 single point, 4 runs (166 atoms): 434 to 637 s each on 16 vCPUs (AMD EPYC)."]}